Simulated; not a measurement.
{"formula": "HoAu3", "space_group": "Pmmn", "property": "relaxed structure and ground state", "method": {"name": "optB86b-vdW", "program": "VASP 6.6.1", "in_general": "The crystal is relaxed with density functional theory in VASP, a plane-wave PAW code, using optB86b-vdW, a nonlocal van der Waals functional, with spin. DFT starts from a learned potential's guess (PET-MAD or PET-OMat) where that lies near the starting structure, and from the starting structure too where the guess goes far. A few collinear magnetic orders are tried wherever a moment survives, and the relaxation keeps the starting symmetry unless such an order lowers it. All this is at 0 K, for perfectly ordered crystals, without zero-point energy, spin–orbit coupling or a Hubbard U. VASP gives the energies, forces and stresses, and our own optimiser moves the atoms and the cell, with the stress corrected for the finite cutoff.", "caveats": ["Holding 4f in the core can leave false steps in formation energy against La and Lu, which keep it in the valence. We haven't measured them in optB86b-vdW. A frozen 4f shell overstates the lanthanides' contraction. In our r²SCAN tests against measured cells, insulators' volumes were typically 2% too large with Pr or Nd and 1 to 2% too small with Dy to Tm, against 0.5% too large with Y, La or Lu.", "Our PAW files hold the 4f electrons of Ho in the core, as those of a trivalent ion, so its 4f moments and levels are left out unless a method treats that shell by name."]}, "notes": ["Ho is calculated as trivalent, with its 4f electrons held in the core, so their moment and levels are left out.", "Holding 4f in the core can leave false steps in formation energy against La and Lu, which keep it in the valence. We haven't measured them in optB86b-vdW. A frozen 4f shell overstates the lanthanides' contraction. In our r²SCAN tests against measured cells, insulators' volumes were typically 2% too large with Pr or Nd and 1 to 2% too small with Dy to Tm, against 0.5% too large with Y, La or Lu."], "structure": {"origin_choice": 2, "cell": {"a": 4.985, "b": 6.098, "c": 5.099}, "sites": [["Ho", "2a", 0.25, 0.25, 0.1572], ["Au", "2b", 0.25, 0.75, 0.1657], ["Au", "4e", 0.25, -0.0059, 0.6624]], "relaxed_in": "optB86b-vdW", "starting_structure": "a measured one from the Crystallography Open Database", "before_relaxation": {"space_group": "Pmmn", "origin_choice": 2, "cell": {"a": 4.966, "b": 6.06, "c": 5.086}, "sites": [["Ho", "2a", 0.25, 0.25, 0.155], ["Au", "2b", 0.25, 0.75, 0.155], ["Au", "4e", 0.25, 0, 0.655]]}}, "values": {"volume_Å3_per_atom": 19.38, "density_g_per_cm3": 16.19, "formation_energy_eV_per_atom": -0.769, "band_gap_eV": 0.0, "magnetic_order_without_4f_moments": "none"}, "measured": ["Measured at an unlisted temperature: a = 4.966 Å, b = 6.060 Å and c = 5.086 Å (McMasters et al., Journal of the Less Common Metals, 1971; COD 1510499). The relaxed volume is 1.3% larger. In the measured cell, the relaxed fractional coordinates put every atom within 0.06 Å of its measured place."], "notes_on_the_results": {"notes": ["Relaxed HoAu₃: space group Pmmn, 8 atoms in the primitive cell, 19.38 Å³ per atom, 16.19 g/cm³", "Neighbours: Ho has 12 Au at 2.97 to 3.05 Å [anticuboctahedron]. Au1 has 8 Au (2 at 2.94, 2 at 2.97 and 4 at 3.07 Å) and 4 Ho (2 at 2.99 and 2 at 3.05 Å) [anticuboctahedron]. Au2 has 8 Au at 2.94 to 3.12 Å and 4 Ho (1 at 2.97, 1 at 3.01 and 2 at 3.05 Å) [anticuboctahedron].", "Formation energy: −0.769 eV per atom, from hcp Ho (space group P6_3/mmc) and fcc Au (space group Fm-3m).", "Magnetism: no moments. No lower state came from starting with parallel spins. Ho's 4f moment is left out, since its 4f electrons are held in the core.", "Band gap (optB86b-vdW): none, so it is a metal. The density of states at the Fermi level, averaged over about 0.1 eV, is 0.33 per eV per atom."]}, "run_times": {"this_calculation": ["VASP, optB86b-vdW single point, 4 runs (8 atoms): from 40 s (150 k-points, light settings) to 85 s (150 k-points, spin-polarised, light settings) on 16 vCPUs (AMD EPYC), summing to 4.0 min.", "The learned potential PET-OMat, finite-difference Hessian to precondition DFT's relaxation, 2 runs (8 atoms): 9 to 11 s each on 4 vCPUs (AMD EPYC).", "VASP, optB86b-vdW relaxation, 2 runs (8 atoms): 4.5 min (300 k-points, 3 steps) and 4.8 min (120 k-points, 4 steps) on 16 vCPUs (AMD EPYC).", "VASP, optB86b-vdW single point with band energies (8 atoms, 300 k-points, bands at 170 k-points): 4.0 min on 16 vCPUs (AMD EPYC).", "Together these used 4.6 vCPU-hours."]}}